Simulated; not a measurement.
{"formula": "BiOSe", "space_group": "I4/mmm", "property": "pair of antisites", "of": {"defect": "O and Se on each other's sites", "charge": 0}, "method": {"name": "r²SCAN supercell, relaxed in a fixed cell", "program": "dft", "known_error": "It wasn't checked against measurement; in our tests larger cells changed it by up to 0.52 eV, and may change it by more where the two atoms aren't neighbours or leave their sites."}, "notes": ["Two nearby atoms of unlike elements, from among O and Se, were exchanged in a supercell of 60 atoms that repeats every 10.0 Å, and all atoms were relaxed in the fixed cell.", "Only the neutral defect was calculated, though in a crystal with a gap a charged one may cost less.", "The values leave out spin–orbit coupling.", "The remaining notes are on the crystal's structure and ground state.", "With spin–orbit coupling a gap in r²SCAN is usually too narrow, so it needn't be nearer the real one than the gap without."], "caution": "Some of these results are doubtful; see the notes after them.", "structure": {"cell": {"a": 3.994, "c": 15.541}, "sites": [["Bi", "4e", 0, 0, 0.1694], ["O", "4d", 0, 0.5, 0.25], ["Se", "4e", 0, 0, 0.4245]], "relaxed_in": "r²SCAN", "starting_structure": "a calculated one from the Alexandria database"}, "values": {"energy_to_exchange_two_nearby_atoms_eV": 2.41}, "ground_state": {"method": "r²SCAN", "program": "dft", "energy_above_hull_meV_per_atom": 39, "magnetic_order": "none"}, "notes_on_the_results": {"notes": ["The pair is O–Se (3.37 Å), whose exchange takes 2.41 eV.", "The mean distance to the atoms that were nearest to each site goes from 2.36 to 2.85 Å with Se on O's site (4 Bi, which end at 2.76 to 2.94 Å) and from 2.35 to 1.84 Å with O on Se's site (1 Se). The distances that shorten by 0.4 Å or more, to under 3.6 Å, are 1 O–Se from 2.35 to 1.84 Å, 2 Bi–O from 3.18 to 2.45 Å, 1 Bi–Bi from 3.99 to 3.56 Å, 1 Bi–Se from 4.74 to 3.50 Å, 1 O–Se from 3.37 to 2.73 Å, 1 O–O from 3.37 to 2.70 Å and 2 more, which may include new bonds. In all, 1 Bi, 2 O and 1 Se move by 0.7 to 1.5 Å.", "The crystal's gap in r²SCAN is 0.64 eV, and the swap leaves no level deep in it, and no free electrons or holes.", "A learned potential (PET-OMat) gave DFT its first guess, and found no other low minimum by pushing the atoms around this pair, leaving aside any in which it goes back. The relaxation kept any symmetry that the pair has, which may be all that stops its atoms from going back.", "The remaining notes are on the crystal's structure and ground state.", "Spin–orbit coupling narrows the gap in r²SCAN little, if at all. In our tests on such compounds of Pb, Bi or Po, that gap was typically 20 to 30% narrower than HSE06's, which may itself be too wide."]}, "run_times": {"this_property": ["The learned potential PET-OMat, relaxations of a supercell with an antisite pair (60 atoms, 1 defect position): 41 s on 16 vCPUs (Intel Xeon).", "r²SCAN relaxation in a fixed cell, 2 runs (60 atoms, 8 k-points): 47 s (6 steps) and 61 s (9 steps) on 16 vCPUs (AMD EPYC).", "r²SCAN single point, 3 runs (60 atoms): from 54 s (8 k-points, spin-polarised) to 1.7 min (36 k-points) on 16 vCPUs (AMD EPYC), summing to 3.6 min.", "r²SCAN single point, 2 runs (6 atoms): 7 s (80 k-points) and 36 s (360 k-points) on 4 vCPUs (AMD EPYC).", "Together these used 1.7 vCPU-hours.", "Its runs, timed or not, include those on the perfect crystal."]}}